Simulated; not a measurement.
{"formula": "CmVO3", "space_group": "Pnma", "property": "effective masses", "method": {"name": "r²SCAN+U without spin–orbit coupling or phonons, as the bare bands' conductivity masses, averaged over each edge's carriers at 300 K", "program": "The DFT code and BoltzTraP2 26.3.1"}, "notes": ["A carrier's mass is the harmonic mean over directions.", "The distance to the next band is the least at one k-point, among the states within 0.1 eV of the edge.", "A density-of-states mass is that of one band with both spins which would hold as many carriers.", "The moments are held in their order, which a real crystal may have lost at 300 K. Another order, even of nearly the same energy, can halve or double a heavy mass.", "These masses can depend strongly on the U, and with the same U two codes differed by a quarter in one of our tests. Real carriers in such a crystal may hop as small polarons, which are left out.", "In reality an actinide's 5f bands are much changed by spin–orbit coupling and by correlation, which are left out, so the figures for any edge that is made of them are only a rough guide.", "Coordinates of k are in the reciprocal axes of the conventional cell.", "The remaining notes are on the crystal's structure and ground state.", "Rough estimates, from structures that learned potentials relaxed, put some other structures of this formula higher, and DFT didn't calculate them.", "Nearly all the compounds of Cm from which the hull is built are copies of like elements' compounds, so a missing competing phase is likelier than usual.", "In our tests on oxides, the gap in r²SCAN with a U missed measured ones by 0.5 eV on average, and was about as often too wide as too narrow.", "r²SCAN+U can choose the wrong magnetic order, or give one to a crystal that really has none."], "caution": "Some of these results are doubtful; see the notes after them.", "values": {"electron_mass_mₑ": 3.5, "electron_masses_by_direction_mₑ": {"along b": 1.9, "along a": 5.6, "along c": 6.4}, "electron_density_of_states_mass_mₑ": 5.6, "effective_density_of_conduction_states_at_300_K_per_cm3": 3.3e+20, "conduction_bottom_at": "near k = (0, 0, 0.44)", "distance_to_the_next_conduction_band_of_its_spin_eV": 0.0, "distance_to_the_conduction_bottom_of_the_other_spin_eV": 1.05, "hole_mass_mₑ": 3.9, "hole_masses_by_direction_mₑ": {"along c": 3.3, "along a": 3.7, "along b": 4.9}, "hole_density_of_states_mass_mₑ": 2.8, "effective_density_of_valence_states_at_300_K_per_cm3": 1.2e+20, "valence_top_at": "Γ", "distance_to_the_next_valence_band_of_its_spin_eV": 0.02, "distance_to_the_valence_top_of_the_other_spin_eV": 1.5}, "structure": {"cell": {"a": 5.714, "b": 7.664, "c": 5.402}, "sites": [["Cm", "4c", 0.0624, 0.25, 0.4841], ["V", "4a", 0, 0, 0], ["O", "4c", 0.4698, 0.25, 0.5963], ["O", "8d", 0.196, 0.5494, 0.7043]], "relaxed_in": "r²SCAN+U (U = 1 eV on V)", "starting_structure": "a guess, made by putting other elements into another crystal's structure, with its cell estimated from like compounds, by learned potentials and a fit to DFT's volumes"}, "ground_state": {"method": "r²SCAN+U", "program": "dft", "energy_above_hull_meV_per_atom": 0, "magnetic_order": "ferrimagnetic"}, "notes_on_the_results": {"notes": ["HSE06 puts the conduction bottom near k = (0.17, 0, 0.25), so the electrons' masses may differ from these.", "The gap of these bands, 0.76 eV, is well under HSE06's, 2.19, so their edges may be other states than the real ones, or have other shapes."], "on_the_method": {"known_error": "We have no test on magnets or on bands as narrow as its electrons' and holes', whose masses depend strongly on the functional and the U, and whose real carriers often hop as small polarons."}}, "run_times": {"this_property": ["r²SCAN+U single point with band energies, 6 runs (20 atoms, 180 k-points, spin-polarised): from 25 s (bands at 54 k-points) to 2.6 min (bands at 320 k-points) on 16 vCPUs, summing to 9.1 min.", "BoltzTraP2, band interpolation and Boltzmann transport (20 atoms, 10 bands, 465 irreducible k-points): 8 s on 4 vCPUs (AMD EPYC).", "Together these used 2.4 vCPU-hours."]}}